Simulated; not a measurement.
{"formula": "AcAlV2O8", "space_group": "P-3m1", "property": "refractive index and optical absorption", "method": {"name": "r²SCAN by independent particles, moved to HSE06's gap, without excitons, local fields, phonons or spin–orbit coupling", "program": "dft", "known_error": "In our tests on 54 crystals with direct gaps over 1.2 eV, it missed the refractive index measured below the gap by 3% on average, while Abbe numbers were about a quarter too high, and absorption near the edge was often only half the measured."}, "notes": ["The onsets share the error of HSE06's gap. In our tests on 35 oxides of early transition metals to which it gave over 4 eV, HSE06's gap was always wider than the measured one, mostly an edge of absorption, by 1.0 eV on average.", "The remaining notes are on the crystal's structure and ground state.", "In our tests on thirteen oxides of pentavalent V, the gap in r²SCAN was from 13% narrower than the measured one to 30% wider, and more often wider."], "values": {"refractive_index_at_long_wavelengths": 1.95, "electronic_permittivity": 3.81, "refractive_index_at_589_nm": 2.0, "birefringence_at_long_wavelengths": 0.007, "birefringence_at_589_nm": 0.002, "abbe_number": 29, "onset_of_direct_absorption_at_1_per_μm_eV": 5.04, "onset_above_band_gap_eV": 0.22, "onset_of_direct_absorption_at_10_per_μm_eV": 5.24, "direct_absorption_at_589_nm_per_μm": 0, "efficiency_of_an_ideal_solar_cell_0.5_μm_thick_by_direct_absorption_percent": 0.0}, "structure": {"cell": {"a": 5.388, "c": 6.721}, "sites": [["Al", "1a", 0, 0, 0], ["Ac", "1b", 0, 0, 0.5], ["V", "2d", "1/3", "2/3", 0.246], ["O", "2d", "1/3", "2/3", 0.4948], ["O", "6i", 0.1573, 0.8427, 0.1749]], "relaxed_in": "r²SCAN", "starting_structure": "a calculated one from the Alexandria database"}, "ground_state": {"method": "r²SCAN", "program": "dft", "energy_above_hull_meV_per_atom": 11, "magnetic_order": "none"}, "notes_on_the_results": {"notes": ["Every transition is moved up by 1.22 eV, which makes the least direct gap 4.86 eV, as in HSE06. The band gap in HSE06 is 4.82 eV, and without phonons nothing is absorbed between the two.", "The transition across r²SCAN's least direct gap, at Γ, is forbidden or nearly so: its Kane energy 2|p|²/m is under 0.01 eV. The first transition at that point whose mean Kane energy is 1 eV or more lies 0.39 eV higher.", "Some polarisation reaches 1 per μm at 5.03 eV, and at 5.34 eV all of them do, a spread of 0.30 eV. By axis, it is first reached at 5.03 eV across c and 5.34 eV along c.", "Up to 12 eV, the mean ε₂, smoothed by 0.1 eV, has 5 peaks, of which the lowest in energy and the most prominent are 4.1 at 5.6 eV, 5.2 at 7.8 eV, 5.1 at 8.6 eV and 5.1 at 9.5 eV."]}, "run_times": {"this_property": ["HSE06 single point with band energies (12 atoms, 36 k-points, bands at 4 k-points): 32 s on 16 vCPUs (Intel Xeon).", "r²SCAN single point with independent-particle optics, 2 runs (12 atoms, 135 k-points): 29 s (1 k-point for the optics, 44 empty bands) and 11 min (59 empty bands, k·p interpolation between the k-points) on 4 vCPUs (Intel Xeon).", "Together these used 53 vCPU-minutes."]}}